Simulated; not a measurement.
{"formula": "SrCO3", "space_group": "P2_1/m", "property": "spin–orbit splittings at the band edges", "method": {"name": "r²SCAN with spin–orbit coupling", "program": "dft", "known_error": "In our tests on 11 semiconductors with no atom heavier than tellurium, r²SCAN's split-off energies were typically 5% under the measured ones (in Carrier and Wei, arXiv:cond-mat/0403409), while its gaps are usually too narrow, and its spin splittings have had only one test against measurement (Sakano et al., arXiv:1205.3005)."}, "notes": ["The bands, and so the gap, were made self-consistent with spin–orbit coupling, with no atom moved.", "The crystal has an inversion, which with time reversal keeps every level twofold, so no band's spins are split.", "Coordinates of k are in the reciprocal axes of the conventional cell.", "The remaining notes are on the crystal's structure and ground state.", "The gap in r²SCAN is typically 20 to 30% too narrow, by our tests."], "caution": "The crystal's structure or ground state is in some doubt; see the notes after the results.", "values": {"r²SCAN_gap_without_the_coupling_eV": 5.24, "r²SCAN_gap_with_the_coupling_eV": 5.24, "valence_top_at": "zone-boundary point k = (0.5, 0, 0)", "conduction_bottom_at": "near k = (0.31, 0, −0.36)", "valence_spin_splitting_meV": 0, "valence_spin_splitting_coefficient_α_eV_Å": 0, "conduction_spin_splitting_meV": 0, "conduction_spin_splitting_coefficient_α_eV_Å": 0}, "structure": {"cell": {"a": 4.298, "b": 5.081, "c": 6.419, "beta": 108.22}, "sites": [["Sr", "2e", 0.1082, 0.25, 0.2723], ["C", "2e", 0.5013, 0.25, 0.746], ["O", "2e", 0.8029, 0.25, 0.8683], ["O", "4f", 0.3554, 0.0307, 0.6785]], "relaxed_in": "r²SCAN", "starting_structure": "a guess, made by putting other elements into another crystal's structure, and relaxing or resizing it with learned potentials"}, "ground_state": {"method": "r²SCAN", "program": "dft", "energy_above_hull_meV_per_atom": 18, "magnetic_order": "none"}, "notes_on_the_results": {"notes": ["Without the coupling, neither edge is a threefold level that lies clear of the other bands, so no split-off energy is given.", "The remaining notes are on the crystal's structure and ground state.", "The crystal's relaxation moved far from the starting structure.", "The crystal's relaxation began in space group P-1 with 20 atoms in the primitive cell, and ended within 0.03 Å of the higher symmetry of space group P2_1/m.", "The crystal lies 18 meV per atom above another structure of this formula, a measured one (COD 9008198) in space group Pnma."]}, "run_times": {"this_property": ["r²SCAN+SOC single point with band energies (10 atoms, 72 k-points, with a search for the band edges over many further k-points): 7 s on 16 vCPUs (AMD EPYC)."]}}